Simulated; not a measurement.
{"formula": "Hf4MnBi2", "space_group": "I4/mcm", "property": "electric field gradients and quadrupole couplings", "method": {"name": "r²SCAN", "program": "dft", "known_error": "In our tests on 74 crystals, none a known magnet or with a U, 83 quadrupole couplings lay typically 10% from the measured ones, but small ones can be far off, and in four salts with nearly degenerate d orbitals Fe's Mössbauer splittings were mostly 1.6 to 3 times too large."}, "notes": ["The gradients are for atoms at rest. Vzz is the tensor's principal value of largest size. A coupling is the size of eQVzz/h, for the isotope's tabulated quadrupole moment Q (Stone, IAEA, INDC(NDS)-0833, 2021, and for Bi arXiv:2503.19488). The gradients are calculated with harder PAW data than usual, which can change the gradients at elements other than Bi by about a tenth.", "Spin–orbit coupling is left out, which can move the gradients at and beside Hf and Bi. In our tests it moved some heavy elements' by next to nothing, and Bi's in Bi₂Se₃ by over half.", "The gradients are those of the magnetic state, whose order, uneven filling of the orbitals or slight distortion can give a site a gradient or an asymmetry that the structure's symmetry forbids. Where it makes a site's atoms differ, the largest is given. An NQR line leaves out the hyperfine field of that order, which would split it.", "The remaining notes are on the crystal's structure and ground state.", "r²SCAN can give a metal moments that are too large, or that the real one lacks, and can choose the wrong order."], "caution": "Some of these results are doubtful; see the notes after them.", "structure": {"cell": {"a": 11.016, "c": 5.308}, "sites": [["Hf", "16k", 0.0814, 0.1951, 0], ["Mn", "4a", 0, 0, 0.25], ["Bi", "8h", 0.1398, 0.6398, 0]], "relaxed_in": "r²SCAN", "starting_structure": "a calculated one, made by putting other elements into a structure from the Materials Project or the Crystallography Open Database and relaxing it with the learned potential PET-OMat"}, "values": {"sites": {"Hf": {"Vzz_1e21_V_per_m2": 12.9, "asymmetry": 0.58, "isotope": "177Hf", "quadrupole_coupling_size_MHz": 1049, "highest_NQR_line_MHz": 217}, "Mn": {"Vzz_1e21_V_per_m2": 1.02, "asymmetry": 0.0, "isotope": "55Mn", "quadrupole_coupling_size_MHz": 8.16, "highest_NQR_line_MHz": 2.45}, "Bi": {"Vzz_1e21_V_per_m2": 23.4, "asymmetry": 0.18, "Vzz_axis": "along c", "isotope": "209Bi", "quadrupole_coupling_size_MHz": 238, "highest_NQR_line_MHz": 39.6}}}, "ground_state": {"method": "r²SCAN", "program": "dft", "energy_above_hull_meV_per_atom": 0, "magnetic_order": "antiferromagnetic"}, "notes_on_the_results": {"notes": ["By Löwdin's projections, Bi's p orbital along the axis of Vzz holds 1.22 electrons, and the two across it 1.24 each on average. These counts move charge from anions to cations, so they compare only between sites with like neighbours, and to about 0.03 electron. In our tests an imbalance of under 0.2 electron followed the gradient poorly.", "At Hf and Mn, a coarser mesh of k-points may change the gradient by up to a quarter, or by 0.04 × 10²¹ V/m² where it is small."]}, "run_times": {"this_property": ["r²SCAN single point with electric field gradients, 2 runs (28 atoms, spin-polarised, 800 eV cutoff): 6.4 min (80 k-points) and 8.5 min (160 k-points) on 16 vCPUs (Intel Xeon).", "r²SCAN single point (28 atoms, 160 k-points, spin-polarised): 6.0 min on 16 vCPUs (Intel Xeon).", "Together these used 5.6 vCPU-hours."]}}